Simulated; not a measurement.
{"series": "recombinative desorption, as the site changes (reaction: F* + H* → HF(g); crystal: Ge; face: (001)-2×1; cover of the other sites: none; site's atoms: Ge and Sn)", "what_changes": "the site", "about": "These values are gathered from the members' own records, and the series may have further members that aren't given here. A pair of members is compared in the methods that have both. The methods disagree on it if two put it in opposite orders, each by more than any stated margin, and it's otherwise too close to tell if one is within that margin. Signs are counted likewise. A percentage is null where the mean size is within the margin. Agreement between methods doesn't show that they're right.", "quantities": [{"quantity": "the barrier from the lowest earlier minimum on the surface to the saddle, in eV", "methods_and_checks": ["Plane-wave PAW DFT on slabs in the DFT code, with no zero-point terms. A learned potential proposed the structures, r²SCAN+rVV10 converged them, and any other method is a single point on those. This sort of step missed our check against measurements. Against 6 measured barriers to the desorption of H₂ from Si, Ge and diamond, and of HCl and HBr from Ge, with zero-point terms added and the lowest of our mechanisms for each, r²SCAN+rVV10 was off by 0.33 eV on average (15% of their mean size), and too high in 4. On the same structures the error was 0.34 eV (15%) in HSE06-D3(BJ), 0.43 eV (19%) in rev-vdW-DF2, 0.49 eV (21%) in RPBE. Of 8 differences over 0.3 eV between those cases, r²SCAN+rVV10 had the right sign in 8, and was off by 0.63 eV (39%) on average. Most of the references rest on desorption peaks with an assumed prefactor, and are uncertain by about 15%. The largest misses, on diamond, are each for one mechanism. RPBE has no dispersion term, so can put a state that dispersion binds, as it does a large adsorbed molecule, far too high. The methods' agreement is therefore also counted without it."], "members": [{"member": "at facing atoms of two dimer rows (Ge–F and Sn–H)", "r²SCAN+rVV10": 1.45, "HSE06-D3(BJ)": 1.51, "rev-vdW-DF2": 1.15, "RPBE": 1.24}, {"member": "at neighbouring atoms of two dimers in one row (Ge–F and Sn–H)", "r²SCAN+rVV10": 1.36, "HSE06-D3(BJ)": 1.44, "rev-vdW-DF2": 1.13, "RPBE": 1.2}, {"member": "at the two atoms of one dimer (Ge–F and Sn–H)", "r²SCAN+rVV10": 1.62, "HSE06-D3(BJ)": 1.7, "rev-vdW-DF2": 1.4, "RPBE": 1.49}], "agreement": {"margin": 0.03, "all methods but RPBE": {"on_each_member's_sign": {"agree": 3, "disagree": 0}, "on_each_pair's_order": {"agree": 2, "disagree": 0, "too_close_to_tell": 1}}, "all methods": {"on_each_member's_sign": {"agree": 3, "disagree": 0}, "on_each_pair's_order": {"agree": 2, "disagree": 0, "too_close_to_tell": 1}}, "HSE06-D3(BJ) against r²SCAN+rVV10": {"on_each_member's_sign": {"agree": 3, "disagree": 0}, "on_each_pair's_order": {"agree": 3, "disagree": 0}, "mean_difference": 0.0733, "mean_absolute_difference_as_percent_of_the_mean_size": 5.0, "mean_absolute_difference_in_changes_between_members_as_percent_of_their_mean_size": 7.7}, "rev-vdW-DF2 against r²SCAN+rVV10": {"on_each_member's_sign": {"agree": 3, "disagree": 0}, "on_each_pair's_order": {"agree": 2, "disagree": 0, "too_close_to_tell": 1}, "mean_difference": -0.25, "mean_absolute_difference_as_percent_of_the_mean_size": 16.9, "mean_absolute_difference_in_changes_between_members_as_percent_of_their_mean_size": 30.8}, "RPBE against r²SCAN+rVV10": {"on_each_member's_sign": {"agree": 3, "disagree": 0}, "on_each_pair's_order": {"agree": 3, "disagree": 0}, "mean_difference": -0.167, "mean_absolute_difference_as_percent_of_the_mean_size": 11.3, "mean_absolute_difference_in_changes_between_members_as_percent_of_their_mean_size": 30.8}}}, {"quantity": "the largest rise on the whole way from the reactants to the products, any desorption included, in eV", "methods_and_checks": ["Plane-wave PAW DFT on slabs in the DFT code, with no zero-point terms. A learned potential proposed the structures, r²SCAN+rVV10 converged them, and any other method is a single point on those. This sort of step missed our check against measurements. Against 6 measured barriers to the desorption of H₂ from Si, Ge and diamond, and of HCl and HBr from Ge, with zero-point terms added and the lowest of our mechanisms for each, r²SCAN+rVV10 was off by 0.33 eV on average (15% of their mean size), and too high in 4. On the same structures the error was 0.34 eV (15%) in HSE06-D3(BJ), 0.43 eV (19%) in rev-vdW-DF2, 0.49 eV (21%) in RPBE. Of 8 differences over 0.3 eV between those cases, r²SCAN+rVV10 had the right sign in 8, and was off by 0.63 eV (39%) on average. Most of the references rest on desorption peaks with an assumed prefactor, and are uncertain by about 15%. The largest misses, on diamond, are each for one mechanism. RPBE has no dispersion term, so can put a state that dispersion binds, as it does a large adsorbed molecule, far too high. The methods' agreement is therefore also counted without it."], "members": [{"member": "at facing atoms of two dimer rows (Ge–F and Sn–H)", "r²SCAN+rVV10": 1.45, "HSE06-D3(BJ)": 1.51, "rev-vdW-DF2": 1.15, "RPBE": 1.24}, {"member": "at neighbouring atoms of two dimers in one row (Ge–F and Sn–H)", "r²SCAN+rVV10": 1.36, "HSE06-D3(BJ)": 1.44, "rev-vdW-DF2": 1.13, "RPBE": 1.2}, {"member": "at the two atoms of one dimer (Ge–F and Sn–H)", "r²SCAN+rVV10": 1.62, "HSE06-D3(BJ)": 1.7, "rev-vdW-DF2": 1.4, "RPBE": 1.49}], "agreement": {"margin": 0.03, "all methods but RPBE": {"on_each_member's_sign": {"agree": 3, "disagree": 0}, "on_each_pair's_order": {"agree": 2, "disagree": 0, "too_close_to_tell": 1}}, "all methods": {"on_each_member's_sign": {"agree": 3, "disagree": 0}, "on_each_pair's_order": {"agree": 2, "disagree": 0, "too_close_to_tell": 1}}, "HSE06-D3(BJ) against r²SCAN+rVV10": {"on_each_member's_sign": {"agree": 3, "disagree": 0}, "on_each_pair's_order": {"agree": 3, "disagree": 0}, "mean_difference": 0.0733, "mean_absolute_difference_as_percent_of_the_mean_size": 5.0, "mean_absolute_difference_in_changes_between_members_as_percent_of_their_mean_size": 7.7}, "rev-vdW-DF2 against r²SCAN+rVV10": {"on_each_member's_sign": {"agree": 3, "disagree": 0}, "on_each_pair's_order": {"agree": 2, "disagree": 0, "too_close_to_tell": 1}, "mean_difference": -0.25, "mean_absolute_difference_as_percent_of_the_mean_size": 16.9, "mean_absolute_difference_in_changes_between_members_as_percent_of_their_mean_size": 30.8}, "RPBE against r²SCAN+rVV10": {"on_each_member's_sign": {"agree": 3, "disagree": 0}, "on_each_pair's_order": {"agree": 3, "disagree": 0}, "mean_difference": -0.167, "mean_absolute_difference_as_percent_of_the_mean_size": 11.3, "mean_absolute_difference_in_changes_between_members_as_percent_of_their_mean_size": 30.8}}}, {"quantity": "the reaction energy, in eV", "methods_and_checks": ["Plane-wave PAW DFT on slabs in the DFT code, with no zero-point terms. A learned potential proposed the structures, r²SCAN+rVV10 converged them, and any other method is a single point on those. This sort of step missed our check against measurements. Against 6 measured barriers to the desorption of H₂ from Si, Ge and diamond, and of HCl and HBr from Ge, with zero-point terms added and the lowest of our mechanisms for each, r²SCAN+rVV10 was off by 0.33 eV on average (15% of their mean size), and too high in 4. On the same structures the error was 0.34 eV (15%) in HSE06-D3(BJ), 0.43 eV (19%) in rev-vdW-DF2, 0.49 eV (21%) in RPBE. Of 8 differences over 0.3 eV between those cases, r²SCAN+rVV10 had the right sign in 8, and was off by 0.63 eV (39%) on average. Most of the references rest on desorption peaks with an assumed prefactor, and are uncertain by about 15%. The largest misses, on diamond, are each for one mechanism. RPBE has no dispersion term, so can put a state that dispersion binds, as it does a large adsorbed molecule, far too high. The methods' agreement is therefore also counted without it."], "members": [{"member": "at facing atoms of two dimer rows (Ge–F and Sn–H)", "r²SCAN+rVV10": 0.93, "HSE06-D3(BJ)": 0.7, "rev-vdW-DF2": 0.62, "RPBE": 0.38}, {"member": "at neighbouring atoms of two dimers in one row (Ge–F and Sn–H)", "r²SCAN+rVV10": 1.06, "HSE06-D3(BJ)": 0.84, "rev-vdW-DF2": 0.72, "RPBE": 0.48}, {"member": "at the two atoms of one dimer (Ge–F and Sn–H)", "r²SCAN+rVV10": 1.23, "HSE06-D3(BJ)": 1.04, "rev-vdW-DF2": 0.88, "RPBE": 0.66}], "agreement": {"margin": 0.03, "all methods but RPBE": {"on_each_member's_sign": {"agree": 3, "disagree": 0}, "on_each_pair's_order": {"agree": 3, "disagree": 0}}, "all methods": {"on_each_member's_sign": {"agree": 3, "disagree": 0}, "on_each_pair's_order": {"agree": 3, "disagree": 0}}, "HSE06-D3(BJ) against r²SCAN+rVV10": {"on_each_member's_sign": {"agree": 3, "disagree": 0}, "on_each_pair's_order": {"agree": 3, "disagree": 0}, "mean_difference": -0.213, "mean_absolute_difference_as_percent_of_the_mean_size": 19.9, "mean_absolute_difference_in_changes_between_members_as_percent_of_their_mean_size": 13.3}, "rev-vdW-DF2 against r²SCAN+rVV10": {"on_each_member's_sign": {"agree": 3, "disagree": 0}, "on_each_pair's_order": {"agree": 3, "disagree": 0}, "mean_difference": -0.333, "mean_absolute_difference_as_percent_of_the_mean_size": 31.1, "mean_absolute_difference_in_changes_between_members_as_percent_of_their_mean_size": 13.3}, "RPBE against r²SCAN+rVV10": {"on_each_member's_sign": {"agree": 3, "disagree": 0}, "on_each_pair's_order": {"agree": 3, "disagree": 0}, "mean_difference": -0.567, "mean_absolute_difference_as_percent_of_the_mean_size": 52.8, "mean_absolute_difference_in_changes_between_members_as_percent_of_their_mean_size": 10.0}}}]}